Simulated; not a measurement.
{"formula": "BaLa2S4", "space_group": "Pnma", "property": "orbital make-up of the electronic states", "method": {"name": "r²SCAN+rVV10, with Löwdin's projections of the states", "program": "our DFT code", "known_error": "In our tests on 61 crystals, our DFT code and VASP agreed within 0.05 eV on a centre and 1 point on a share nine times in ten, but another choice of orbitals often changes a share by 10 to 60% of itself, and typically moves a centre by 0.1 eV, or by 0.3 for an early metal's d and 0.7 for a metal's p."}, "notes": ["Our DFT code projects the states on free atoms' orbitals, made orthogonal by Löwdin's method, and our own script averages over energy, so counts and shares are approximate.", "A shell's centre is the mean energy of the middle 80% of its filled states, over all its element's atoms, and its marks are the means around their 10% and 90% points. Its count includes its share of the bonds, so a formally empty shell has one too.", "Energies are from the valence-band top, and states are counted down to −12 eV, or −17 for Ba 5p, La 5d and S 3p. A shell may have gaps between its marks, so its centre is a mean and needn't be a level. Weight in a distant band can pull a mark far out, and the centre too.", "The shares of the highest filled and the lowest empty state are means over any states that are degenerate with them. Those within 0.3 eV can differ, since a flatter band nearby can outweigh that state.", "The rest of the states lies in shells that aren't named, such as most elements' outer s, or in no orbital, as between the atoms. Most metals' empty p shells aren't projected on, so their neighbours' counts and shares take in part of that weight.", "The empty d shell of Ba is projected on for the shares, and not for the counts.", "The d shells of Ba and La are wide enough to take in part of the neighbours' states, so their weight in the filled states can be too high.", "The f shell of La is empty in the free atom, so its count is mixed in from other states, and its weight in the filled states depends much on the projection.", "r²SCAN puts the empty f levels of La too low, so their share of the lowest empty states can be too high.", "These states are calculated without spin–orbit coupling, which would split Ba 5p.", "The remaining notes are on the crystal's structure and ground state.", "The gap in r²SCAN+rVV10 is typically 20 to 30% too narrow, by our tests."], "values": {"filled_shells": {"Ba 5p": {"electrons_per_atom": 6.0, "centre_eV": -11.89, "lower_mark_eV": -12.4, "upper_mark_eV": -10.6}, "La 5d": {"electrons_per_atom": 1.8, "centre_eV": null, "lower_mark_eV": null, "upper_mark_eV": -0.9}, "La 4f": {"electrons_per_atom": 0.2, "centre_eV": -0.96, "lower_mark_eV": -3.9, "upper_mark_eV": -0.3}, "S 3p": {"electrons_per_atom": 4.9, "centre_eV": -1.42, "lower_mark_eV": -2.5, "upper_mark_eV": -0.4}}, "shares_within_0.3_eV_of_the_valence_band_top_percent": {"S 3p": 86, "La 5d": 5, "La 4f": 4, "Ba 5d": 2, "the rest": 3}, "shares_within_0.3_eV_of_the_conduction_band_bottom_percent": {"La 5d": 47, "Ba 5d": 35, "S 3p": 6, "La 4f": 6, "the rest": 6}, "shares_of_the_highest_filled_state_percent": {"S 3p": 89, "La 4f": 6, "La 5d": 3, "Ba 5d": 1, "the rest": 2}, "shares_of_the_lowest_empty_state_percent": {"La 5d": 46, "Ba 5d": 39, "S 3p": 5, "La 4f": 3, "the rest": 7}}, "structure": {"cell": {"a": 11.976, "b": 4.318, "c": 14.998}, "sites": [["Ba", "4c", 0.236, 0.25, 0.1559], ["La", "4c", 0.3951, 0.25, 0.3995], ["La", "4c", 0.4379, 0.25, 0.8888], ["S", "4c", -0.0037, 0.25, 0.2815], ["S", "4c", 0.1503, 0.25, 0.5085], ["S", "4c", 0.2253, 0.25, 0.8116], ["S", "4c", 0.4406, 0.25, 0.5855]], "relaxed_in": "r²SCAN+rVV10", "starting_structure": "a calculated one from the Alexandria database"}, "ground_state": {"method": "r²SCAN+rVV10", "program": "our DFT code", "energy_above_hull_meV_per_atom": 0, "magnetic_order": "none"}, "notes_on_the_results": {"notes": ["Part of La 5d lies far down, among the s bands, which pull its lower mark down to −11.0 eV, and can pull its centre too, which comes out at −2.88 eV, so neither is given as a value.", "The highest energy at which Ba 5p holds most of the states is −11.68 eV, with no empty range between that and the next filled states."]}, "run_times": {"this_property": ["Our DFT code, r²SCAN+rVV10 single point with density of states, 2 runs (28 atoms, 54 k-points, 260-point k-mesh for the density of states): 81 to 91 s each on 16 vCPUs (AMD EPYC).", "Of these, the runs added for the analysis of the shells (methods run: r²SCAN+rVV10) used 22 vCPU-minutes.", "Of these, the runs added for the analysis of the band edges (methods run: r²SCAN+rVV10) used 24 vCPU-minutes.", "A calculation may also rest on runs that weren't added for it."]}}